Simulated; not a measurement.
{"formula": "Mn6FePt", "space_group": "P4/mmm", "property": "electric field gradients and quadrupole couplings", "method": {"name": "r²SCAN", "program": "dft", "known_error": "These runs use the DFT code's usual PAW data, as the ground state did."}, "notes": ["The gradients are for atoms at rest. Vzz is the tensor's principal value of largest size. A coupling is the size of eQVzz/h, for the isotope's tabulated quadrupole moment Q (Stone, IAEA, INDC(NDS)-0833, 2021). A site's number counts its element's sites in the structure's order.", "Spin–orbit coupling is left out, which can move the gradients at and beside Pt. In our tests it moved some heavy elements' by next to nothing, and Bi's in Bi₂Se₃ by over half.", "We haven't compared a gradient at Pt with measurement, so the known error doesn't cover it.", "The remaining notes are on the crystal's structure and ground state.", "r²SCAN can give a metal moments that are too large, or that the real one lacks, and can choose the wrong order.", "r²SCAN's large moments on Mn made several metals' volumes over 5% too large in our tests."], "caution": "Some of these results are doubtful; see the notes after them.", "values": {"sites": {"Mn1": {"Vzz_1e21_V_per_m2": 0.51, "asymmetry": 0.0, "isotope": "55Mn", "quadrupole_coupling_size_MHz": 4.11, "highest_NQR_line_MHz": 1.23}, "Mn2": {"Vzz_1e21_V_per_m2": 2.62, "asymmetry": 0.0, "isotope": "55Mn", "quadrupole_coupling_size_MHz": 20.9, "highest_NQR_line_MHz": 6.28}, "Mn3": {"Vzz_1e21_V_per_m2": -3.68, "asymmetry": 0.42, "isotope": "55Mn", "quadrupole_coupling_size_MHz": 29.4, "highest_NQR_line_MHz": 8.52}, "Fe": {"Vzz_1e21_V_per_m2": 5.0, "asymmetry": 0.0}, "Pt": {"Vzz_1e21_V_per_m2": -0.56, "asymmetry": 0.0, "Vzz_axis": "along c"}}}, "structure": {"cell": {"a": 3.744, "c": 8.001}, "sites": [["Mn", "1a", 0, 0, 0], ["Mn", "1b", 0, 0, 0.5], ["Mn", "4i", 0, 0.5, 0.2486], ["Fe", "1c", 0.5, 0.5, 0], ["Pt", "1d", 0.5, 0.5, 0.5]], "relaxed_in": "r²SCAN", "starting_structure": "a calculated one from the Alexandria database"}, "ground_state": {"method": "r²SCAN", "program": "dft", "energy_above_hull_meV_per_atom": null, "magnetic_order": "ferrimagnetic", "kind_of_order_is_decided_in_this_method": false}, "notes_on_the_results": {"notes": ["At Pt, a coarser mesh of k-points changes the gradient by 24%.", "By Löwdin's projections in the DFT code, Pt's d orbitals hold 9.10 electrons, and dxy + dx²−y² − (dxz + dyz)/2 − dz² is +0.02, with z along the axis of Vzz. These counts move charge from anions to cations, so they compare only between sites with like neighbours, and to about 0.03 electron. A positive imbalance makes Vzz more positive, but uneven p orbitals, which aren't counted, often outweigh it.", "The gradient at Pt is what is left of large parts that cancel.", "At Mn1, Mn2, Mn3 and Fe, a coarser mesh of k-points may change the gradient by up to a quarter, or by 0.04 × 10²¹ V/m² where it is small.", "The gradients are those of the magnetic state, whose order, uneven filling of the orbitals or slight distortion can give a site a gradient or an asymmetry that the structure's symmetry forbids. Where it makes a site's atoms differ, the largest is given. Vzz runs from −3.68 to −1.20 at Mn3. An NQR line leaves out the hyperfine field of that order, which would split it.", "The remaining notes are on the crystal's structure and ground state.", "The magnetic order is undecided, since the lowest states are too close to rank with confidence.", "A non-collinear magnetic order, of which none was calculated, is likely to be lower.", "We don't give the energy above the hull, which is in doubt."]}, "run_times": {"this_property": ["r²SCAN single point with electric field gradients (8 atoms, 3,388 k-points, spin-polarised): 78 s on 16 vCPUs (Intel Xeon).", "r²SCAN single point with electric field gradients on a coarser k-mesh as a check (8 atoms, 1,620 k-points, spin-polarised): 1.9 min on 4 vCPUs (Intel Xeon).", "r²SCAN single point (8 atoms, 800 k-points, spin-polarised): 2.7 min on 4 vCPUs (AMD EPYC).", "Together these used 39 vCPU-minutes."]}}